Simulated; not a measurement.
{"formula": "Hf2CN", "space_group": "R-3m", "property": "surface energy and work function", "of": {"face": "(1 0 -1 4)", "termination": "Hf2CN, with Hf2CN at 2.29 Å beneath it as cut"}, "method": {"name": "r²SCAN on a slab", "program": "dft", "known_error": "In our r²SCAN tests, work functions were 0.2 eV too low on average and up to 0.7 (37 faces of 16 crystals), and five elements' mean surface energies within 21% of measurement; compounds' are untested."}, "notes": ["The surface stress is rough: in our test on one face of a metal, it went from 0.8 to 1.9 N/m with the mesh and the thickness.", "The cut breaks 38.0 Hf–Hf (3.21 to 3.28 Å), 9.5 Hf–C (2.28 Å) and 9.5 Hf–N (2.31 Å) bonds per nm², for the two new faces together.", "The slab is bare and stoichiometric. A learned potential (PET-OMat) chose its cut and starting positions, from which r²SCAN relaxed it. A reconstruction may have been missed, and no other thickness was tried.", "The values leave out spin–orbit coupling."], "caution": "The crystal's structure or ground state is in some doubt; see the notes after the results.", "values": {"surface_energy_J_per_m2": 1.74, "work_function_eV": 2.67, "tensile_surface_stress_averaged_over_directions_N_per_m": 3.4, "outer_atoms_move_out_from_slab_middle_A": {"Hf": -0.11, "C": 0.02, "N": -0.01}}, "structure": {"cell": {"a": 3.242, "c": 15.892}, "sites": [["Hf", "6c", 0, 0, 0.2514], ["C", "3a", 0, 0, 0], ["N", "3b", 0, 0, 0.5]], "relaxed_in": "r²SCAN", "starting_structure": "a calculated one from the Materials Project", "slab": {"atoms": 28, "thickness_A": 16.1, "surface_cell": {"a": 3.24, "b": 6.49, "gamma": 90.0}}}, "ground_state": {"method": "r²SCAN", "program": "dft", "energy_above_hull_meV_per_atom": 9, "magnetic_order": "none"}, "notes_on_the_results": {"notes": ["The remaining notes are on the crystal's structure and ground state.", "The crystal lies 9 meV per atom above another structure of this formula, one from our own calculations in space group I4_1/amd."]}, "run_times": {"this_property": ["The learned potential PET-OMat, first guess at the structure, which DFT may not use (4 atoms): 10 s on 4 vCPUs (Intel Xeon).", "The learned potential PET-OMat, screening and relaxations of candidate slabs, 3 runs (at most 112 atoms): from 19 s (1 face) to 63 s (13 faces) on 16 vCPUs, summing to 1.9 min.", "r²SCAN relaxation in a fixed cell (28 atoms, 72 k-points, cell with vacuum, 6 steps): 4 s on one H100 GPU.", "r²SCAN single point (28 atoms, 153 k-points, cell with vacuum): 4 s on one H100 GPU.", "r²SCAN single point (4 atoms, 4,437 k-points): 30 s on 4 vCPUs (AMD EPYC 9R45).", "r²SCAN relaxation in a fixed cell, 3 runs (cell with vacuum): from 17 s (24 atoms, 84 k-points, 5 steps) to 72 s (48 atoms, 42 k-points, 5 steps) on 16 vCPUs (AMD EPYC), summing to 2.4 min.", "r²SCAN single point, 5 runs: from 35 s (8 atoms, 2,160 k-points) to 2.6 min (48 atoms, 90 k-points, cell with vacuum) on 16 vCPUs (Intel Xeon), summing to 6.2 min.", "r²SCAN single point (4 atoms, 4,080 k-points): 37 s on 4 vCPUs (AMD EPYC).", "Together these used 2.9 vCPU-hours and 8 s of an H100.", "These runs were for 4 cuts of its faces together."]}}